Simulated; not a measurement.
{"formula": "BaO", "space_group": "P6_3/mmc", "property": "lattice thermal conductivity", "of": {"temperature_K": 600}, "method": {"name": "the phonons' Boltzmann equation with three-phonon, four-phonon and isotope scattering, and wave-like tunnelling between branches, on forces from r²SCAN", "program": "The DFT code, phono3py 4.13 and FourPhonon 1.3, with our own scripts for the force constants", "known_error": "In our tests near 300 K, some in PBEsol, crystals that were too anharmonic for this method or had imaginary modes came out at 0.3 to 4 times the measured value."}, "notes": ["Wavevectors q are in the reciprocal axes of the conventional cell.", "The remaining notes are on the crystal's structure and ground state.", "A real form can lie above another if it is made at high pressure or temperature. DFT can also misrank two forms, as r²SCAN puts rutile above anatase, and hcp Co above bcc.", "The gap in r²SCAN is typically 20 to 30% too narrow, by our tests."], "caution": "Some of these results are doubtful; see the notes after them.", "structure": {"cell": {"a": 3.787, "c": 6.616}, "sites": [["Ba", "2c", "1/3", "2/3", 0.25], ["O", "2a", 0, 0, 0]], "relaxed_in": "r²SCAN", "starting_structure": "a calculated one from the Materials Project"}, "values": {"conductivity_W_per_m_K": null}, "ground_state": {"method": "r²SCAN", "program": "dft", "energy_above_hull_meV_per_atom": 15, "magnetic_order": "none"}, "notes_on_the_results": {"notes": ["The conductivity isn't settled, since at 600 K the calculated widths of its phonons are on average 10.0% of their frequencies, and we trust this perturbation theory only up to 8%. The fitted force constants give no imaginary phonon.", "The solution itself came to 2.19 W/(m K), as a mean over directions. That and the figures below may be far off, and count as no values. In our tests, crystals that were too anharmonic mostly came out at 0.4 to 0.9 times their measured conductivities, but CuI at 4 times. The force constants were fitted to the forces in 84 randomly displaced supercells, with Born charges found by perturbation theory with r²SCAN.", "By direction, the solution came to 2.07 W/(m K) in the plane of a and b, and 2.43 along c.", "The heat capacity is 1.98 MJ/(m³ K). In displacements as large as classical thermal motion's, the cubic forces are 23% of the harmonic ones. The strongest bonds set that figure, which says little of a loosely held atom. Over all the modes, most of which carry little heat, the phonons' widths are on average 10.0% of their frequencies. Four-phonon collisions make 18% of the scattering of those that carry the heat.", "Half of the heat is carried by phonons below 73 cm⁻¹, and nine tenths below 264, in a spectrum that reaches 432. Half is carried by free paths of over 3.7 nm, in modes that hold 6.1% of the heat capacity. Half is carried by phonons that are faster than 2.3 km/s, and half by those that live longer than 1.7 ps. These medians follow whichever modes still carry the heat, so more scattering can raise them.", "By frequency, in steps of 50 cm⁻¹ from zero, the shares of the heat are 32, 38, 13, 3, 4, 1, 4 and 5%, with 1% above 400. By branch, counted from the lowest at each wavevector, the first 6 carry 12, 28, 21, 11, 7 and 3%, and the other 6 together 17%.", "These are the 8 modes with the largest shares of the heat on this mesh of 3,971 wavevectors, each with its number of equivalent wavevectors, its frequency, speed and lifetime, and their joint share: branch 2 at q = (1/19, 0, 1/11), ×12, 20 cm⁻¹, 2.8 km/s, 43 ps, 4.0%; branch 3 at q = (1/19, 0, 0), ×6, 23 cm⁻¹, 4.3 km/s, 25 ps, 3.4%; branch 3 at q = (1/19, 0, 1/11), ×12, 30 cm⁻¹, 4.2 km/s, 7.9 ps, 1.8%; branch 3 at q = (0, 0, 1/11), ×2, 24 cm⁻¹, 5.2 km/s, 26 ps, 1.6%; branch 2 at q = (1/19, 0, 0), ×6, 11 cm⁻¹, 2.0 km/s, 48 ps, 1.4%; branch 2 at q = (1/19, 1/19, 1/11), ×12, 26 cm⁻¹, 3.0 km/s, 9.6 ps, 0.9%; branch 3 at q = (1/19, 0, 2/11), ×12, 49 cm⁻¹, 4.7 km/s, 3.9 ps, 0.8%; branch 2 at q = (1/19, 1/19, 2/11), ×12, 36 cm⁻¹, 2.6 km/s, 12 ps, 0.7%. The modes nearest Γ also stand for the longer waves that the mesh misses, so their shares, and those of the lowest frequencies, depend on the mesh. The four-phonon rates are sampled at random, so the lifetime and share of a mode that is scattered mostly that way can be far off.", "It would be 21% higher without four-phonon scattering, the same with one isotope of each element, and 1% lower by relaxation times, which treat every collision as resisting the flow. Tunnelling between modes gives 12% of it, or 0.26 W/(m K), which is left out of the shares of the heat above. Our own correction for the longest sound waves, which phono3py's mesh samples poorly, gives 5% of the conductivity. In grains of 100 nm, whose walls scatter every phonon, it is 1.97 W/(m K), or 90% as much. Of the heat in those grains, tunnelling aside, half is carried below 79 cm⁻¹ and nine tenths below 307, and the lowest three branches carry 57%. With the bulk crystal's tunnelling, the conductivity within such a grain is 1.86 W/(m K) along a, 1.86 along b and 2.18 along c. Tunnelling isn't calculated again for the mean values without four-phonon scattering, with one isotope of each element and in grains, but is held at 0.26 W/(m K).", "By the fitted force constants, the lowest optical mode at Γ is 79 cm⁻¹, moving the atoms mostly perpendicular to c, with 100% of its kinetic energy on Ba; and the lowest mode of the waves that double the cell, at A, is 49 cm⁻¹, moving the atoms mostly perpendicular to c, with 91% of its kinetic energy on Ba.", "At 600 K its phonons are strongly damped. Heat then also shifts their frequencies, which is left out, and can change the value by a third or more.", "A separate calculation of its harmonic spectrum, by frozen waves, found no imaginary mode at its own wavevectors.", "The remaining notes are on the crystal's structure and ground state.", "The crystal lies 15 meV per atom above another structure of this formula, a measured one (COD 9008599) in space group Fm-3m."]}, "run_times": {"this_property": ["Drawing of randomly displaced supercells: 1 s on 4 vCPUs (AMD EPYC).", "r²SCAN single point, 88 runs: from 6 s (16 atoms, 2×2×2 k-mesh) to 31 s (32 atoms, 12 k-points) on 4 vCPUs (AMD EPYC), summing to 17 min.", "r²SCAN DFPT permittivity and Born charges with their ground state (4 atoms, 196 k-points, further k-points of its own for the field's response): 11 s on 4 vCPUs (AMD EPYC).", "phono3py and FourPhonon, phonon Boltzmann transport with three-phonon scattering and randomly sampled four-phonon processes, after a fit of force constants to given forces (4 atoms, 3,971 three-phonon q-points): 6.5 min on 16 vCPUs (Intel Xeon).", "Together these used 2.9 vCPU-hours."]}}